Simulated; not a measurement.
{"formula": "Al2Se3", "space_group": "Cc", "property": "point defect", "of": {"defect": "N on Se's site", "site": ["Se", "4a", 0.1586, 0.0792, 0.3837]}, "method": {"name": "r²SCAN+rVV10 supercell at one k-point, searched from several starting structures in PBEsol, corrected for its size, and set against HSE06's band edges", "program": "VASP 6.6.1, with our DFT code for the band edges and the permittivity, and pydefect 0.10.1 for the correction", "known_error": "Twenty-four acceptors' levels were 0.26 eV from measured ones on average, and mostly too deep, and localised holes were up to 0.8 eV too deep; formation energies were 0.5 eV off for Schottky and Frenkel pairs, nearly all in halides, and a like calculation of neutral oxygen vacancies was 0.8 eV off."}, "notes": ["The remaining notes are on the crystal's structure and ground state.", "A crystal with this formula and space group has been made, but this one began from another, predicted structure, and needn't have the same arrangement of atoms.", "The gap in r²SCAN+rVV10 is typically 20 to 30% too narrow, by our tests."], "caution": "Some of these results are doubtful; see the notes after them.", "structure": {"cell": {"a": 6.68, "b": 11.725, "c": 6.656, "beta": 108.64}, "sites": [["Al", "4a", 0, 0.0847, 0], ["Al", "4a", 0.0314, 0.2525, 0.5026], ["Se", "4a", 0.1352, 0.4152, 0.3644], ["Se", "4a", 0.1457, 0.2542, 0.8877], ["Se", "4a", 0.1586, 0.0792, 0.3837]], "relaxed_in": "r²SCAN+rVV10", "starting_structure": "a calculated one from the Alexandria database"}, "values": {"host_band_gap_eV": 2.97, "stable_charges": [0, -1], "further_charges_may_be_stable": true, "transition_levels": [{"charges": "0/-1", "above_valence_band_eV": 0.63, "below_conduction_band_eV": 2.34, "kind": "hole localised at the defect"}], "formation_energy_with_fermi_level_at_valence_band_top_eV": {"0": 1.91, "-1": 2.54}, "formation_energy_with_fermi_level_in_mid_gap_eV": 1.06, "growth_for_these_energies": {"favours_the_defect": "most", "chemical_potentials_from_elements_at_0_K_eV": {"N": -1.03, "Se": -0.1}, "in_equilibrium_with": ["N₂ gas at 1000 K and 1 bar", "solid AlN from the Materials Project"]}, "unpaired_electrons": {"0": 1, "-1": 0}, "capture_of_a_carrier": {"charge_before": 0, "captures": "electron", "zero_phonon_line_eV": 2.34, "relaxation_energy_eV": 0.33, "mean_phonon_energy_meV": 39, "huang_rhys_factor": 8.5, "classical_barrier_to_nonradiative_capture_eV": 3.09, "emission_peak_if_radiative_eV": 2.01, "emission_width_at_300_K_eV": 0.33}}, "ground_state": {"method": "r²SCAN+rVV10", "program": "our DFT code", "energy_above_hull_meV_per_atom": 5, "magnetic_order": "none"}, "notes_on_the_results": {"notes": ["Charges from +1 to −1 were calculated, in a supercell of 50 atoms whose images lie 10.8 Å apart. There, at one mean-value k-point, away from Γ, VASP relaxed twelve defect structures with PBEsol, and then, with r²SCAN+rVV10, the best at each charge that the defect held. A relaxation stops, often at its first step in the second functional, once it is predicted to gain under 4 meV more in the first or 8 meV in the second, and that gain is counted. One that runs out of steps may have up to 50 meV left. The size correction (after Kumagai and Oba) uses a static permittivity of 7.6 to 8.9 by axis. Of three sites it is on the one that is lowest at a charge of −1, by 0.07 and 1.50 eV in PBEsol. Its other charges were started only there, and on another site its levels may differ.", "Aligned by the mean electrostatic potential, HSE06's valence-band top lies 0.35 eV below r²SCAN+rVV10's, and its conduction-band bottom 0.14 eV above r²SCAN+rVV10's, whose gap is 2.48 eV with the supercell's settings. Unless it is said below, a deep level stays put while those edges move, so its depth changes by that edge's shift.", "At the level (0/−1) the hole is localised on a single Se (one with 2 Al neighbours). Its energy is taken from the orbital that it empties, in the distorted cell with that orbital filled, since r²SCAN would spread it out, and moves with the valence-band top from r²SCAN to HSE06. It isn't known whether the defect can turn positive, since no starting structure put a second hole into the first one's distortion.", "At a charge of −1, it has 3 Al at 1.83 Å, where Se had 3 Al at 2.43 Å, and lies 0.7 Å off the site. At a charge of 0 the defect has the localised hole. 57% of its orbital is on one Se, with 22% in all on two more Se nearby. The first Se's 2 bonds to Al, of 2.30 to 2.36 Å, lengthen by 0.10 Å. The Se moves 0.21 Å relative to those neighbours.", "At a charge of 0 the defect can capture an electron from the conduction-band bottom, which frees 2.34 eV. The atoms then move, by 3.1 amu^½ Å in mass-weighted distance, and give 0.33 eV to phonons, so the emission peaks at 2.01 eV. Of that relaxation, 0.10 eV is the correction for the cell's size, mostly for the ions' polarisation beyond it. The motion and its forces are only those within the cell. By the forces that set off that motion, the phonons' mean energy is 39 meV, and so the Huang–Rhys factor is 8.5. That makes the band 0.26 eV wide at half its height in the cold, and 0.33 eV at 300 K. The two states' parabolas cross 3.1 eV up, which is the classical barrier to capture without light. Any error in HSE06's gap passes into these energies. Stiff modes rule the phonons' mean energy, so the Huang–Rhys factor is a lower bound. In our tests in GaN, this method's emission peaks were 0.15 to 0.9 eV too low.", "At a charge of +1 at least one starting structure didn't settle, or rearranged the whole cell, and is left out.", "N₂ is taken as no richer than at 1000 K and 1 bar, and all else is at 0 K. With the Fermi level less than 0.43 eV below the conduction-band bottom its energy is below zero, so it would form until it had pushed the Fermi level back.", "Only the nearest neighbours are listed, so longer bonds may be left out. HSE06 often makes so wide a gap too narrow, by a few tenths of an eV or, in the widest, by over 2 eV, so levels may lie further from one edge or both than is given, and one just inside the true gap may be missed. The edges' error also passes into the formation energies of charged states, and of those with a shallow or localised carrier.", "The remaining notes are on the crystal's structure and ground state.", "The crystal lies 5 meV per atom above another structure of this formula, one built by analogy with a form of GaCrSe₃, in space group Pnma."]}, "run_times": {"this_property": ["Our DFT code, r²SCAN single point, 2 runs (10 atoms): 12 s (36 k-points) and 28 s (180 k-points) on 4 vCPUs (AMD EPYC).", "Our DFT code, r²SCAN single point with band energies (10 atoms, 36 k-points, bands at 97 k-points): 10 s on 16 vCPUs (AMD EPYC).", "Our DFT code, r²SCAN single point with band energies, 2 runs (10 atoms): 12 s (36 k-points, bands at 11 k-points) and 21 s (80 k-points, bands at 4 k-points) on 4 vCPUs.", "Our DFT code, HSE06 single point (10 atoms, 36 k-points): 47 s on 16 vCPUs (Intel Xeon).", "Our DFT code, r²SCAN DFPT Γ-point phonons, permittivity and Born charges with their ground state (10 atoms, 4×4×4 k-mesh, further k-points of its own for the field's response): 72 s on 16 vCPUs (Intel Xeon).", "pydefect, finite-size charge corrections, 22 runs: 2 to 3 s each on 4 vCPUs (AMD EPYC), summing to 54 s.", "Its runs, timed or not, include those on the perfect crystal, and any on an element, but not those behind its hull of competing phases."]}}